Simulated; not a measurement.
{"formula": "KEu2F8", "space_group": "C2/m", "property": "orbital make-up of the electronic states", "method": {"name": "r²SCAN, with Löwdin's projections of the states", "program": "our DFT code", "known_error": "In our tests on 61 crystals, our DFT code and VASP agreed within 0.05 eV on a centre and 1 point on a share nine times in ten, but another choice of orbitals often changes a share by 10 to 60% of itself, and typically moves a centre by 0.1 eV, or by 0.3 for an early metal's d and 0.7 for a metal's p."}, "notes": ["Our DFT code projects the states on free atoms' orbitals, made orthogonal by Löwdin's method, and our own script averages over energy, so counts and shares are approximate.", "A shell's centre is the mean energy of the middle 80% of its filled states, over all its element's atoms, and its marks are the means around their 10% and 90% points. Its count includes its share of the bonds, so a formally empty shell has one too.", "What a shell has below the lowest energy that is counted, as in the 2s bands of N, O and F, is left out, so its count can be short.", "Energies are from the Fermi level, and states are counted down to −12 eV, or −17 for K 3p. A shell may have gaps between its marks, so its centre is a mean and needn't be a level. Weight in a distant band can pull a mark far out, and the centre too.", "Densities of states are of both spins, and are converged to about 5%, except beside narrow peaks and in dips. Those at the Fermi level are averaged over about 0.1 eV, so beside a steep edge they take in its tail.", "The empty d shell of K isn't projected on, though those of Ca, Sr and Ba are. So the other atoms' figures take in part of that weight, and can read up to about a fifth higher than they would beside one of those three.", "The rest of the states lies in shells that aren't named, such as most elements' outer s, or in no orbital, as between the atoms. Most metals' empty p shells aren't projected on, so their neighbours' counts and shares take in part of that weight.", "The d shell of Eu is wide enough to take in part of the neighbours' states, so its weight in the filled states and at the Fermi level can be too high.", "These states are calculated without spin–orbit coupling, which would split Eu 4f.", "The remaining notes are on the crystal's structure and ground state.", "r²SCAN can make the volume of a compound of divalent Eu 5% too small. It also binds trivalent Eu too weakly, by about 0.6 eV for each Eu atom beyond its usual error, in our test against measurement.", "r²SCAN can choose the wrong magnetic order in a metal."], "caution": "The crystal's structure or ground state is in some doubt; see the notes after the results.", "values": {"filled_shells": {"K 3p": {"electrons_per_atom": 6.0, "centre_eV": -9.41, "lower_mark_eV": -9.5, "upper_mark_eV": -9.4}, "Eu 5d": {"electrons_per_atom": 1.0, "centre_eV": -2.67, "lower_mark_eV": -3.2, "upper_mark_eV": -1.6}, "Eu 4f": {"electrons_per_atom": 5.9, "centre_eV": -1.25, "lower_mark_eV": -2.3, "upper_mark_eV": -0.3}, "F 2p": {"electrons_per_atom": 5.5, "centre_eV": -1.72, "lower_mark_eV": -2.9, "upper_mark_eV": -0.7}}, "states_at_the_fermi_level_per_eV_per_atom": 0.82, "mean_states_per_eV_per_atom_in_ranges_from_the_fermi_level": {"−1.5 to 0 eV": 1.7, "−0.3 to 0 eV": 0.59, "0 to 0.3 eV": 0.3, "0 to 1.5 eV": 0.18}, "shares_at_the_fermi_level_percent": {"Eu 4f": 72, "F 2p": 26, "the rest": 2}, "states_at_the_fermi_level_per_eV_per_atom_of_its_element": {"Eu 5d": 0.008, "Eu 4f": 3.27, "F 2p": 0.29}}, "structure": {"cell": {"a": 6.935, "b": 10.722, "c": 4.334, "beta": 98.61}, "sites": [["K", "2a", 0, 0, 0], ["Eu", "4h", 0, 0.325, 0.5], ["F", "4g", 0, 0.2661, 0], ["F", "4i", 0.3946, 0, 0.2335], ["F", "8j", 0.1905, 0.1447, 0.573]], "relaxed_in": "r²SCAN", "starting_structure": "a guess, made by putting other elements into another crystal's structure, and relaxing or resizing it with learned potentials"}, "ground_state": {"method": "r²SCAN", "program": "our DFT code", "energy_above_hull_meV_per_atom": 12, "magnetic_order": "ferromagnetic"}, "notes_on_the_results": {"notes": ["Within 1.5 eV of the Fermi level the density of states, per eV and atom and averaged over about 0.1 eV, is highest (2.60) at −1.00 eV. Within 1.5 eV of the Fermi level it is lowest (0.000) at the upper end of that range.", "The remaining notes are on the crystal's structure and ground state.", "Its Eu has a moment of about 6 μB, which marks it as trivalent, or nearly so. The real trivalent ion has no moment in its ground state, since its orbital moment, which is left out here, cancels its spin. r²SCAN also puts its one empty majority-spin 4f level at or just above the Fermi level, which closes any real gap or makes it far too narrow.", "The ground state's Fermi level lies about 0.1 eV below a gap of about 0.4 eV, with 1 hole between them for every 11 atoms. r²SCAN puts europium's filled 4f states too high, which often closes a gap, and then makes its magnetic order unreliable. In that functional the crystal's electrons nearly fill whole bands, so the real one may well be a semiconductor."]}, "run_times": {"this_property": ["Our DFT code, r²SCAN single point with density of states (11 atoms, 288 k-points, 2,160-point k-mesh for the density of states, spin-polarised): 2.8 min on 16 vCPUs (Intel Xeon)."]}}